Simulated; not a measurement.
{"formula": "IrCu3", "space_group": "P4/nmm", "property": "electric field gradients and quadrupole couplings", "method": {"name": "r²SCAN", "program": "dft", "known_error": "These runs use's own PAW data, which differ from the ground state's."}, "notes": ["The gradients are for atoms at rest. Vzz is the tensor's principal value of largest size. A coupling is the size of eQVzz/h, for the isotope's tabulated quadrupole moment Q (Stone, IAEA, INDC(NDS)-0833, 2021). A site's number counts its element's sites in the structure's order.", "Spin–orbit coupling is left out, which can move the gradients at and beside Ir. In our tests it moved some heavy elements' by next to nothing, and Bi's in Bi₂Se₃ by over half."], "caution": "Some of these results are doubtful; see the notes after them.", "structure": {"origin_choice": 2, "cell": {"a": 2.693, "c": 13.522}, "sites": [["Ir", "2c", 0.25, 0.25, 0.0674], ["Cu", "2c", 0.25, 0.25, 0.3227], ["Cu", "2c", 0.25, 0.25, 0.5595], ["Cu", "2c", 0.25, 0.25, 0.7962]], "relaxed_in": "r²SCAN", "starting_structure": "a calculated one from the Alexandria database"}, "values": {"sites": {"Ir": {"Vzz_1e21_V_per_m2": 0.68, "asymmetry": 0.0, "Vzz_axis": "along c", "isotope": "191Ir", "quadrupole_coupling_size_MHz": 13.3, "highest_NQR_line_MHz": 6.67}, "Cu1": {"Vzz_1e21_V_per_m2": 0.51, "asymmetry": 0.0, "isotope": "63Cu", "quadrupole_coupling_size_MHz": 2.72, "highest_NQR_line_MHz": 1.36}, "Cu2": {"Vzz_1e21_V_per_m2": -0.02}, "Cu3": {"Vzz_1e21_V_per_m2": 0.56, "asymmetry": 0.0, "isotope": "63Cu", "quadrupole_coupling_size_MHz": 2.96, "highest_NQR_line_MHz": 1.48}}}, "ground_state": {"method": "r²SCAN", "program": "dft", "energy_above_hull_meV_per_atom": 36, "magnetic_order": "none"}, "notes_on_the_results": {"notes": ["At Ir, a coarser mesh of k-points changes the gradient by 12%.", "By Löwdin's projections in the DFT code, Ir's d orbitals hold 7.96 electrons, and dxy + dx²−y² − (dxz + dyz)/2 − dz² is −0.10, with z along the axis of Vzz. These counts move charge from anions to cations, so they compare only between sites with like neighbours, and to about 0.03 electron. A positive imbalance makes Vzz more positive, but uneven p orbitals, which aren't counted, often outweigh it.", "The gradient at Ir is less sure than the known error says.", "At Cu1, Cu2 and Cu3, a coarser mesh of k-points may change the gradient by up to a quarter, or by 0.04 × 10²¹ V/m² where it is small.", "At Cu2 the asymmetry comes out as 0.00, and 63Cu's coupling and highest NQR line as 0.132 and 0.066 MHz. Only Vzz is given as a value, and it shows only that the gradient is near zero, since in a metal so small a one may be mostly the k-mesh's noise."]}, "run_times": {"this_property": ["r²SCAN single point with electric field gradients (8 atoms, 3,872 k-points): 1.7 min on 4 vCPUs (Intel Xeon).", "r²SCAN single point with electric field gradients on a coarser k-mesh as a check (8 atoms, 1,944 k-points): 39 s on 4 vCPUs (Intel Xeon).", "r²SCAN single point (8 atoms, 900 k-points): 43 s on 4 vCPUs (Intel Xeon).", "Together these used 12 vCPU-minutes."]}}